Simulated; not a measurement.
{"formula": "BaGaF6", "space_group": "R-3m", "property": "magnetic moments under pressure", "method": {"name": "r²SCAN, from cells of slightly less and more volume with the shape and atoms relaxed, at 0 K", "program": "dft", "known_error": "In our tests of r²SCAN on three strongly magnetic metals, the net moment's fall with pressure was within 12% of the measured one in two of them, but three times too small in YFe₂, and in 29 crystals whose d ln m/d ln V was 1 or more, another meta-GGA found no magnetic order in half, and typically differed by a factor of two in the rest."}, "notes": ["The remaining notes are on the crystal's structure and ground state.", "r²SCAN can give a metal moments that are too large, or that the real one lacks, and can choose the wrong order."], "caution": "The crystal's structure or ground state is in some doubt; see the notes after the results.", "values": {"log_moment_slope_with_log_volume": 0.06, "hydrostatic_bulk_modulus_GPa": 60.9}, "structure": {"cell": {"a": 7.328, "c": 7.281}, "sites": [["Ba", "3a", 0, 0, 0], ["Ga", "3b", 0, 0, 0.5], ["F", "18h", 0.1175, 0.8825, 0.6585]], "relaxed_in": "r²SCAN", "starting_structure": "a calculated one from the Alexandria database"}, "ground_state": {"method": "r²SCAN", "program": "dft", "energy_above_hull_meV_per_atom": 96, "magnetic_order": "ferromagnetic", "kind_of_order_is_decided_in_this_method": false}, "notes_on_the_results": {"notes": ["With 2% less and more volume (steps of 0.02 in ln V), and the shape and atoms relaxed, in the same magnetic order, the pressure changes by +1.29 and −1.15 GPa, which is a bulk modulus of 60.9 GPa. Each 1% of volume changes a by 0.33% and c by 0.35%.", "The integral of the spin density's size, which is 0.14 μB per atom, changes by −0.13% when squeezed and by +0.12% when stretched, so d ln m/d ln V is 0.06. The net moment doesn't change.", "The remaining notes are on the crystal's structure and ground state.", "The magnetic order is undecided, since the lowest states are too close to rank with confidence.", "The crystal's carriers and moments are those of holes in its anions' p bands. A functional without exact exchange spreads such holes too far, and so can a hybrid on the same symmetric structure. A real crystal would probably trap them, on single anions or in bonds between two, and not be a magnetic metal."]}, "run_times": {"this_property": ["r²SCAN relaxation in a fixed cell, 5 runs (8 atoms, 10×10×10 k-mesh, spin-polarised): from 12 s (1 step) to 27 s (3 steps) on 16 vCPUs, summing to 84 s."]}}